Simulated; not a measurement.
{"formula": "RbNdO2", "space_group": "R-3m", "property": "orbital make-up of the electronic states", "method": {"name": "r²SCAN, with Löwdin's projections of the states", "program": "our DFT code", "known_error": "In our tests on 61 crystals, our DFT code and VASP agreed within 0.05 eV on a centre and 1 point on a share nine times in ten, but another choice of orbitals often changes a share by 10 to 60% of itself, and typically moves a centre by 0.1 eV, or by 0.3 for an early metal's d and 0.7 for a metal's p."}, "notes": ["Our DFT code projects the states on free atoms' orbitals, made orthogonal by Löwdin's method, and our own script averages over energy, so counts and shares are approximate.", "A shell's centre is the mean energy of the middle 80% of its filled states, over all its element's atoms, and its marks are the means around their 10% and 90% points. Its count includes its share of the bonds, so a formally empty shell has one too.", "What a shell has below the lowest energy that is counted, as in the 2s bands of N, O and F, is left out, so its count can be short.", "Energies are from the valence-band top, and states are counted down to −12 eV, or −17 for Rb 4p. A shell may have gaps between its marks, so its centre is a mean and needn't be a level. Weight in a distant band can pull a mark far out, and the centre too.", "The shares of the highest filled and the lowest empty state are means over any states that are degenerate with them. Those within 0.3 eV can differ, since a flatter band nearby can outweigh that state.", "The rest of the states lies in shells that aren't named, such as most elements' outer s, or in no orbital, as between the atoms. Most metals' empty p shells aren't projected on, so their neighbours' counts and shares take in part of that weight.", "The d shell of Nd is wide enough to take in part of the neighbours' states, so its weight in the filled states can be too high.", "These states are calculated without spin–orbit coupling, which would split Rb 4p.", "The remaining notes are on the crystal's structure and ground state.", "Nd is calculated as trivalent, with its 4f electrons held in the core, so their moment and levels are left out. Its PAW file is pslibrary's, regenerated with an added f projector that was set by agreement with VASP.", "The gap in r²SCAN is usually too narrow, but the 4f levels that are left out, above all Pr's and Tb's, can really lie inside a wide gap, and make the real one narrower still."], "structure": {"cell": {"a": 3.647, "c": 19.679}, "sites": [["Rb", "3a", 0, 0, 0], ["Nd", "3b", 0, 0, 0.5], ["O", "6c", 0, 0, 0.2275]], "relaxed_in": "r²SCAN", "starting_structure": "a measured one from the Crystallography Open Database"}, "values": {"filled_shells": {"Rb 4p": {"electrons_per_atom": 5.9, "centre_eV": -9.89, "lower_mark_eV": -10.5, "upper_mark_eV": -9.6}, "Nd 5d": {"electrons_per_atom": 1.3, "centre_eV": -1.4, "lower_mark_eV": -2.0, "upper_mark_eV": -0.6}, "O 2p": {"electrons_per_atom": 5.0, "centre_eV": -0.87, "lower_mark_eV": -1.8, "upper_mark_eV": -0.1}}, "shares_within_0.3_eV_of_the_valence_band_top_percent": {"O 2p": 94, "Nd 5d": 1, "the rest": 5}, "shares_within_0.3_eV_of_the_conduction_band_bottom_percent": {"Nd 5d": 59, "O 2p": 7, "the rest": 34}, "shares_of_the_highest_filled_state_percent": {"O 2p": 97, "the rest": 3}, "shares_of_the_lowest_empty_state_percent": {"Nd 5d": 59, "O 2p": 6, "the rest": 35}}, "ground_state": {"method": "r²SCAN", "program": "our DFT code", "energy_above_hull_meV_per_atom": 0, "magnetic_order_without_4f_moments": "none"}, "notes_on_the_results": {"notes": ["The highest energy at which Rb 4p holds most of the states is −9.45 eV, and the next band begins 7.10 eV above that."]}, "run_times": {"this_property": ["Our DFT code, r²SCAN single point with density of states (4 atoms, 8×8×8 k-mesh, 18×18×18 k-mesh for the density of states): 28 s on 4 vCPUs (AMD EPYC)."]}}